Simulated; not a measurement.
{"formula": "ZnSnP2O7", "space_group": "P-1", "property": "Bader charges", "method": {"name": "r²SCAN, with Bader's analysis of the density", "program": "our DFT code", "known_error": "In our tests on over 100 crystals, our DFT code's and VASP's mean charges of an element differed by 0.01 e in the median, and by about 0.3 e at most, in perchlorates, where our DFT code's match a calculation with all the electrons."}, "notes": ["Sites are numbered by element in the order of the structure's list, and are given only where an element's atoms differ by 0.05 e or more.", "A Bader charge is not an oxidation state: in a salt it's usually smaller, and in an alloy it also counts how the atoms share the space.", "Our own script averages the atoms' charges, and gives any maximum of the density on a bond between two like atoms of a non-metal or metalloid to those atoms.", "The values leave out spin–orbit coupling.", "The remaining notes are on the crystal's structure and ground state.", "The gap in r²SCAN is typically 20 to 30% too narrow, by our tests."], "caution": "The crystal's structure or ground state is in some doubt; see the notes after the results.", "values": {"mean_charges_e": {"Zn": 1.46, "Sn": 1.54, "P": 3.87, "O": -1.53}, "charges_of_unlike_sites_e": {"O1": -1.5, "O2": -1.54, "O3": -1.53, "O4": -1.52, "O5": -1.52, "O6": -1.51, "O7": -1.61}, "mean_basin_volumes_Å3": {"Zn": 10.6, "Sn": 19.4, "P": 2.8, "O": 14.5}}, "structure": {"cell": {"a": 6.676, "b": 6.627, "c": 6.896, "alpha": 87.35, "beta": 81.29, "gamma": 65.32}, "sites": [["Zn", "2i", 0.1002, 0.3345, 0.3136], ["Sn", "2i", 0.2406, 0.8968, 0.843], ["P", "2i", 0.2491, 0.7649, 0.3827], ["P", "2i", 0.328, 0.3376, 0.8708], ["O", "2i", 0.1124, 0.624, 0.4182], ["O", "2i", 0.1161, 0.9976, 0.3102], ["O", "2i", 0.1416, 0.5659, 0.854], ["O", "2i", 0.3211, 0.1685, 0.7352], ["O", "2i", 0.3463, 0.2655, 0.0845], ["O", "2i", 0.3644, 0.7656, 0.5553], ["O", "2i", 0.4428, 0.6354, 0.205]], "relaxed_in": "r²SCAN", "starting_structure": "a calculated one from the Materials Project"}, "ground_state": {"method": "r²SCAN", "program": "our DFT code", "energy_above_hull_meV_per_atom": 53, "magnetic_order": "none"}, "notes_on_the_results": {"notes": ["The remaining notes are on the crystal's structure and ground state.", "Another structure of this formula, one from the Materials Project in space group P2_1/c, lies 21 meV per atom below the crystal."]}, "run_times": {"this_property": ["Our DFT code, r²SCAN single point with Bader charges (22 atoms, 180 k-points): 58 s on 16 vCPUs (Intel Xeon)."]}}